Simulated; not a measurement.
{"formula": "HfSe2", "space_group": "P-3m1", "property": "point defect", "of": {"defect": "Sc on Hf's site"}, "method": {"name": "r²SCAN+rVV10 supercell at one k-point, searched from several starting structures in PBEsol, corrected for its size, and set against HSE06's band edges, with the energies of the states that are stable or nearly so from a larger supercell of 108 atoms", "program": "VASP 6.6.1, with our DFT code for the band edges and the permittivity, and pydefect 0.10.1 for the correction", "known_error": "Twenty-four acceptors' levels were 0.26 eV from measured ones on average, and mostly too deep; formation energies were 0.5 eV off for Schottky and Frenkel pairs, nearly all in halides, and a like calculation of neutral oxygen vacancies was 0.8 eV off; those tests had no larger supercell, with which 21 acceptors' error fell from 0.22 to 0.16 eV."}, "notes": ["Charges from +1 to −1 were calculated, in a supercell of 54 atoms whose images lie 11.3 Å apart. There, at one mean-value k-point, away from Γ, VASP relaxed eight defect structures with PBEsol, and then, with r²SCAN+rVV10, the best at each charge that the defect held. A relaxation stops, often at its first step in the second functional, once it is predicted to gain under 4 meV more in the first or 8 meV in the second, and that gain is counted. One that runs out of steps may have up to 50 meV left. The size correction (after Kumagai and Oba) uses a static permittivity of 6 to 44 by axis.", "Where Sc has a partly filled d or f shell, its levels are less sure, since r²SCAN misplaces such a shell.", "Only the nearest neighbours are listed, so longer bonds may be left out.", "The remaining notes are on the crystal's structure and ground state.", "With spin–orbit coupling a gap in r²SCAN+rVV10 is usually too narrow, so it needn't be nearer the real one than the gap without."], "caution": "The crystal's structure or ground state is in some doubt; see the notes after the results.", "values": {"host_band_gap_eV": 1.16, "stable_charges": [0, -1], "transition_levels": [{"charges": "0/-1", "above_valence_band_eV": 0.01, "below_conduction_band_eV": 1.14, "kind": "shallow acceptor"}], "formation_energy_with_fermi_level_at_valence_band_top_eV": {"0": 0.54, "-1": 0.55}, "formation_energy_with_fermi_level_in_mid_gap_eV": -0.02, "growth_for_these_energies": {"favours_the_defect": "most", "chemical_potentials_from_elements_at_0_K_eV": {"Sc": -4.86, "Hf": -4.53}, "in_equilibrium_with": ["solid HfSe₃ from the Materials Project", "solid Sc₂Se₃ from the Materials Project"]}}, "structure": {"cell": {"a": 3.752, "c": 6.207}, "sites": [["Hf", "1a", 0, 0, 0], ["Se", "2d", "1/3", "2/3", 0.2511]], "relaxed_in": "r²SCAN+rVV10", "starting_structure": "a calculated one from the Materials Project"}, "ground_state": {"method": "r²SCAN+rVV10", "program": "our DFT code", "energy_above_hull_meV_per_atom": 0, "magnetic_order": "none"}, "notes_on_the_results": {"notes": ["Aligned by the mean electrostatic potential, HSE06's valence-band top lies 0.17 eV below r²SCAN+rVV10's, and its conduction-band bottom 0.18 eV above r²SCAN+rVV10's, whose gap is 0.81 eV with the supercell's settings. These values leave out spin–orbit coupling, which narrows the ground state's gap by 0.18 eV. Unless it is said below, a deep level stays put while those edges move, so its depth changes by that edge's shift.", "With r²SCAN+rVV10, VASP also relaxed the states that are stable or nearly so in a larger supercell, of 108 atoms whose images lie 14.4 Å apart, and corrected them likewise. That changed their energies by −0.06 eV at −1. The results include those changes, while the structures and any other state's energy are the first cell's. Counting from the valence-band top, the first cell alone gave (0/−1) shallow, about 0.014 eV from the valence-band top by a hydrogen-like model.", "The level (0/−1) is shallow: no deeper state of its hole was found by a search that began in PBEsol, and a hydrogen-like model with a calculated band mass of 0.56 free-electron masses binds it by roughly 0.014 eV.", "At a charge of −1, it has 6 Se at 2.69 Å, where Hf had 6 Se at 2.67 Å.", "With the Fermi level less than 0.60 eV below the conduction-band bottom its energy is below zero, so it would form until it had pushed the Fermi level back.", "The remaining notes are on the crystal's structure and ground state.", "At its size, the gap in r²SCAN+rVV10 is typically 20 to 40% too narrow, by our tests, and can be under half the real one."]}, "run_times": {"this_property": ["Our DFT code, r²SCAN single point, 2 runs (3 atoms): 5 s (144 k-points) and 8 s (600 k-points) on 4 vCPUs (AMD EPYC).", "Our DFT code, r²SCAN single point with band energies, 4 runs (3 atoms): from 5 s (320 k-points, bands at 15 k-points) to 7 s (320 k-points, bands at 207 k-points) on 4 vCPUs (AMD EPYC), summing to 23 s.", "Our DFT code, HSE06 single point with band energies (3 atoms, 243 k-points, bands at 4 k-points): 40 s on 16 vCPUs (AMD EPYC).", "Our DFT code, r²SCAN DFPT Γ-point phonons, permittivity and Born charges with their ground state (3 atoms, 243 k-points, 1,125-point k-mesh for the density and further k-points of its own for the field's response): 58 s on 4 vCPUs (AMD EPYC).", "pydefect, finite-size charge corrections, 11 runs: 2 to 3 s each on 4 vCPUs, summing to 25 s.", "Its runs, timed or not, include those on the perfect crystal, and any on an element, but not those behind its hull of competing phases."]}}